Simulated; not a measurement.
{"material": "amorphous SiO₂/largely crystalline HfO₂ with an oxide layer of 50% In and 50% Sc", "family": "dipole layers between amorphous silica and largely crystalline hafnia", "design": {"dopant": "In", "codopant": "Sc", "share": 50}, "added_cations_1e14_per_cm2": {"In": 3.63, "Sc": 3.63}, "method": "Learned potentials made this structure. NEP89 quenched the two films, and PET-MAD relaxed them, and then, with every mass set to 25 u, melted the middle of the stack at 5000 K, held it at 3200 K for 4.5 ps, cooled it to 1400 K in 9 ps and then to 100 K, and relaxed it. r²SCAN at 500 eV (PAW, Γ point, dipole correction) then relaxed it for up to 12 steps, towards 0.12 eV/Å. Atoms tagged 0 stayed where the potentials put them, and those tagged 2 moved as one body. The undoped stacks' and crystalline oxides' values were calculated beforehand in the DFT code, with the same PAW files. A threshold shift is the vacuum step of a blank, which is the same stack with a layer of HfO₂, less this stack's.", "check_against_measurements": "This method missed its check: for six elements, differences between mean shifts were 0.32 V off, where 0.25 was allowed and predicting no change gives 0.44. That supports a large change's direction, and not its size. The other quantities are unchecked. No measured shift was compared for In. Measured with Sc alone, in other stacks: −0.05 V for a whole film of its oxide, with fixed charge taken out (Adachi et al., ECS Transactions 11(4), 157, 2007).", "limits": "There is no silicon channel, gate metal or fixed charge, and the layer was put at the interface by hand. The potentials have no explicit long-range electrostatics. PET-MAD's energies favour large dipoles more than r²SCAN's do, so it probably exaggerates differences between layers. The slab's free faces can set its gap. The melt's height is fixed by an assumed volume for each oxide, which the added thickness mostly repeats.", "note": "This is one small glass. Its step scatters from glass to glass by 0.6 to 1.2 V, depending on the layer, so only the mean of many is a prediction. A state's shares are as the DFT code divides it among the atoms, and another division would give other shares.", "zero_of_the_shifts": "The blank only adds HfO₂ to HfO₂, which should shift nothing, yet its vacuum step lies 0.26 ± 0.05 V from that of the stack with no layer, for an unknown cause. So the zero of these shifts is unsure by about that much, and those from the blank were mostly more negative than the measured ones. This layer's mean shift is negative from the blank and positive from the stack with no layer, so the calculation doesn't show which way it moves a threshold.", "threshold_shift_of_all_cells_V": {"mean": -0.08, "standard_error": 0.066, "cells": 127, "mean_from_the_stack_with_no_layer": 0.192}, "r2SCAN": {"vacuum_step_hafnia_less_silica_eV": -0.844, "slab_gap_eV": 2.237, "highest_filled_state_shares": {"Si": 0.01, "O": 0.94, "Hf": 0.01, "In": 0.01, "Sc": 0.03}, "lowest_empty_state_shares": {"Si": 0.05, "O": 0.47, "Hf": 0.0, "In": 0.48, "Sc": 0.0}, "threshold_shift_V": -0.757, "largest_force_left_eV_per_angstrom": 0.113, "dopants": {"In": {"effective_coordination_number": 4.26, "oxygen_bond_angstrom": 2.093, "share_of_its_oxygens_on_Si": 0.75, "share_of_its_oxygens_on_Hf": 0.25}, "Sc": {"effective_coordination_number": 4.57, "oxygen_bond_angstrom": 2.07, "share_of_its_oxygens_on_Si": 0.53, "share_of_its_oxygens_on_Hf": 0.47}}, "Si_O_Si_bridges": 38, "oxygens_on_one_Si": 19, "O_O_bonds": 0}, "structure_from_the_learned_potentials": {"cell_angstrom": [10.5, 10.5, 29.0], "elements": "Si Si Si Si O Si O O O O O O O O Si O Si O O O O Si Si O Si O Si Si O Si O Si O O Si O O Si Si O Si O O O Si O Si O O O O O O O O Si O O O Si O O O O O O Si O O O Si O O O O Hf Hf Hf O O Hf O Hf O Hf O O Hf O O Hf Hf O O Hf Hf O O Hf Hf O O O O Hf O O Hf O Hf O O Hf O O O O O O O Hf O O O O Hf Hf O O O O O Hf Hf O O O O O O O O Hf Hf O In O O O O O In In O Sc Sc O Sc In O O Sc O O", "tags": "10110101010010101001100110010000001010010001110011011111001011010101111012222222211112211112212111111122111221212121221211121121221112221212222211111111111111111111", "positions_angstrom": [[5.907, 2.31, 11.992], [0.029, 0.477, 6.322], [2.988, 1.152, 12.758], [1.384, 1.064, 9.978], [0.359, 4.674, 5.683], [9.972, 3.416, 10.842], [9.82, 3.483, 7.705], [8.47, 10.088, 9.88], [0.684, 6.24, 7.892], [7.048, 1.211, 11.538], [0.181, 1.954, 5.67], [3.672, 9.9, 7.974], [0.006, 7.415, 10.238], [10.15, 7.222, 5.694], [4.596, 3.876, 9.626], [7.643, 7.976, 5.772], [10.315, 6.169, 9.252], [6.54, 6.491, 7.57], [8.519, 3.264, 5.402], [3.608, 9.364, 10.597], [7.588, 3.774, 16.017], [5.299, 6.483, 8.582], [2.772, 0.63, 7.373], [4.038, 9.719, 16.405], [6.997, 10.334, 10.647], [7.267, 3.893, 7.624], [9.726, 9.904, 8.843], [2.093, 5.035, 10.708], [4.418, 3.445, 8.073], [9.18, 8.419, 6.198], [9.658, 9.838, 5.523], [4.358, 3.107, 6.503], [4.987, 6.878, 5.491], [2.139, 1.494, 8.601], [5.867, 7.783, 15.512], [1.559, 10.446, 6.53], [3.932, 4.943, 13.861], [0.732, 6.16, 6.262], [6.57, 6.749, 5.982], [5.218, 7.985, 9.136], [3.713, 6.039, 6.154], [9.44, 8.628, 7.817], [3.912, 6.239, 7.758], [5.488, 2.939, 10.542], [4.597, 9.461, 9.271], [1.875, 5.179, 12.297], [8.556, 4.02, 8.579], [9.779, 0.637, 7.767], [2.16, 2.218, 13.699], [4.661, 4.28, 16.228], [2.232, 6.563, 5.761], [0.23, 2.106, 10.334], [5.344, 5.329, 9.697], [5.66, 9.099, 14.478], [8.563, 3.372, 10.046], [8.442, 2.347, 16.107], [7.074, 5.351, 5.331], [8.817, 5.601, 8.902], [9.849, 3.709, 12.368], [9.993, 3.36, 6.094], [2.526, 6.359, 9.982], [2.242, 0.986, 11.318], [3.708, 4.437, 5.806], [0.676, 10.048, 9.702], [3.584, 1.677, 6.414], [9.559, 0.237, 18.0], [7.146, 3.866, 6.0], [3.079, 3.844, 10.279], [3.279, 7.4, 12.532], [5.821, 0.008, 9.47], [2.831, 6.035, 13.383], [5.812, 2.971, 5.769], [9.255, 2.776, 17.552], [0.735, 6.62, 23.616], [7.738, 6.619, 23.609], [4.238, 0.0, 22.138], [5.987, 2.665, 23.239], [7.737, 0.002, 22.14], [5.987, 4.136, 21.846], [9.49, 6.664, 21.653], [9.486, 2.664, 23.245], [6.57, 6.529, 14.777], [4.066, 9.629, 18.416], [7.844, 2.81, 19.744], [0.681, 9.461, 18.266], [5.988, 6.663, 21.653], [9.488, 4.136, 21.855], [4.451, 4.191, 18.238], [1.246, 9.268, 16.212], [4.149, 5.51, 19.904], [7.873, 9.532, 18.065], [7.738, 5.25, 22.136], [7.733, 3.812, 23.666], [0.792, 5.492, 19.944], [0.738, 5.252, 22.141], [7.749, 4.227, 18.23], [2.66, 3.224, 17.921], [7.6, 8.049, 19.456], [0.807, 4.259, 17.859], [2.464, 1.804, 19.521], [2.158, 5.823, 17.742], [4.283, 2.766, 19.786], [2.484, 1.416, 21.656], [2.486, 9.388, 21.855], [9.497, 1.603, 19.487], [0.648, 2.838, 19.386], [5.884, 0.113, 18.108], [0.735, 0.002, 22.142], [5.989, 1.413, 21.656], [6.046, 6.799, 19.601], [2.484, 6.667, 21.658], [6.293, 3.319, 13.164], [4.237, 5.251, 22.137], [6.76, 8.588, 16.665], [4.239, 6.617, 23.612], [9.462, 2.054, 14.922], [9.486, 9.387, 21.85], [4.238, 3.81, 23.664], [4.148, 0.318, 20.038], [5.988, 9.385, 21.849], [6.042, 1.612, 19.559], [7.762, 0.248, 19.913], [7.809, 5.513, 20.008], [0.737, 1.37, 23.616], [9.526, 5.377, 18.008], [9.508, 6.845, 19.46], [2.487, 2.664, 23.242], [4.488, 7.214, 16.139], [7.736, 9.061, 23.666], [0.734, 9.062, 23.667], [0.734, 0.305, 19.997], [0.679, 8.025, 19.805], [2.393, 6.814, 19.557], [2.486, 7.915, 23.243], [4.238, 9.059, 23.666], [0.737, 3.813, 23.669], [4.503, 8.044, 19.553], [7.737, 1.37, 23.615], [2.477, 8.327, 18.192], [4.236, 1.368, 23.611], [2.487, 4.137, 21.853], [9.487, 1.416, 21.659], [5.988, 7.913, 23.239], [9.486, 7.914, 23.239], [2.392, 0.46, 18.0], [4.698, 9.016, 12.637], [6.468, 9.142, 11.581], [1.821, 6.445, 14.56], [9.532, 8.244, 17.922], [6.134, 5.545, 18.069], [4.56, 1.446, 12.471], [1.944, 8.124, 10.754], [0.288, 3.279, 14.077], [7.497, 1.035, 16.292], [3.208, 3.434, 15.287], [5.656, 0.322, 15.854], [6.054, 2.968, 18.072], [6.047, 4.64, 14.733], [2.457, 7.448, 16.199], [1.194, 3.822, 15.851], [4.106, 1.629, 15.524], [2.565, 0.2, 15.663], [2.994, 10.222, 13.546], [0.457, 4.728, 10.15]]}, "structure_after_r2SCAN": {"cell_angstrom": [10.5, 10.5, 29.0], "elements": "Si Si Si Si O Si O O O O O O O O Si O Si O O O O Si Si O Si O Si Si O Si O Si O O Si O O Si Si O Si O O O Si O Si O O O O O O O O Si O O O Si O O O O O O Si O O O Si O O O O Hf Hf Hf O O Hf O Hf O Hf O O Hf O O Hf Hf O O Hf Hf O O Hf Hf O O O O Hf O O Hf O Hf O O Hf O O O O O O O Hf O O O O Hf Hf O O O O O Hf Hf O O O O O O O O Hf Hf O In O O O O O In In O Sc Sc O Sc In O O Sc O O", "tags": "10110101010010101001100110010000001010010001110011011111001011010101111012222222211112211112212111111122111221212121221211121121221112221212222211111111111111111111", "positions_angstrom": [[5.985, 2.23, 11.886], [0.029, 0.477, 6.322], [3.101, 1.018, 12.651], [1.377, 1.019, 9.957], [0.359, 4.674, 5.683], [9.972, 3.368, 10.817], [9.82, 3.483, 7.705], [8.475, 10.049, 9.852], [0.684, 6.24, 7.892], [7.107, 1.11, 11.49], [0.181, 1.954, 5.67], [3.672, 9.9, 7.974], [0.048, 7.358, 10.265], [10.15, 7.222, 5.694], [4.637, 3.852, 9.616], [7.643, 7.976, 5.772], [10.329, 6.137, 9.258], [6.54, 6.491, 7.57], [8.519, 3.264, 5.402], [3.604, 9.283, 10.572], [7.844, 3.562, 15.785], [5.299, 6.483, 8.582], [2.772, 0.63, 7.373], [4.261, 9.517, 16.154], [7.011, 10.255, 10.593], [7.267, 3.893, 7.624], [9.726, 9.904, 8.843], [2.107, 4.934, 10.647], [4.418, 3.445, 8.073], [9.18, 8.419, 6.198], [9.658, 9.838, 5.523], [4.358, 3.107, 6.503], [4.987, 6.878, 5.491], [2.139, 1.494, 8.601], [6.145, 7.611, 15.256], [1.559, 10.446, 6.53], [4.038, 4.756, 13.713], [0.732, 6.16, 6.262], [6.57, 6.749, 5.982], [5.228, 7.984, 9.11], [3.713, 6.039, 6.154], [9.44, 8.628, 7.817], [3.912, 6.239, 7.758], [5.591, 2.9, 10.45], [4.588, 9.444, 9.26], [1.909, 5.027, 12.24], [8.556, 4.02, 8.579], [9.779, 0.637, 7.767], [2.305, 2.018, 13.676], [4.916, 4.099, 16.032], [2.232, 6.563, 5.761], [0.221, 2.055, 10.319], [5.348, 5.324, 9.695], [5.92, 8.948, 14.262], [8.559, 3.349, 10.034], [8.683, 2.125, 15.894], [7.074, 5.351, 5.331], [8.817, 5.601, 8.902], [9.904, 3.666, 12.343], [9.993, 3.36, 6.094], [2.533, 6.262, 9.931], [2.27, 0.928, 11.263], [3.708, 4.437, 5.806], [0.674, 10.021, 9.667], [3.584, 1.677, 6.414], [9.831, 0.059, 17.743], [7.146, 3.866, 6.0], [3.125, 3.758, 10.261], [3.381, 7.217, 12.431], [5.812, -0.01, 9.452], [2.932, 5.848, 13.288], [5.812, 2.971, 5.769], [9.473, 2.565, 17.339], [1.008, 6.427, 23.355], [8.011, 6.427, 23.348], [4.511, -0.192, 21.877], [6.26, 2.472, 22.978], [8.01, -0.19, 21.879], [6.26, 3.943, 21.585], [9.763, 6.472, 21.392], [9.76, 2.472, 22.984], [6.878, 6.383, 14.515], [4.331, 9.452, 18.166], [8.108, 2.627, 19.525], [0.924, 9.272, 18.021], [6.262, 6.471, 21.392], [9.761, 3.943, 21.593], [4.72, 4.006, 18.033], [1.486, 9.106, 15.999], [4.436, 5.328, 19.672], [8.138, 9.371, 17.792], [8.011, 5.058, 21.874], [8.006, 3.62, 23.405], [1.082, 5.302, 19.677], [1.011, 5.06, 21.88], [8.014, 4.032, 17.997], [2.937, 3.028, 17.653], [7.868, 7.869, 19.19], [1.094, 4.13, 17.683], [2.726, 1.616, 19.268], [2.506, 5.64, 17.527], [4.543, 2.578, 19.553], [2.757, 1.223, 21.395], [2.759, 9.196, 21.594], [9.763, 1.421, 19.237], [0.918, 2.654, 19.143], [6.129, -0.071, 17.854], [1.008, -0.19, 21.88], [6.262, 1.22, 21.394], [6.328, 6.616, 19.344], [2.757, 6.474, 21.396], [6.428, 3.21, 13.049], [4.51, 5.059, 21.876], [6.998, 8.384, 16.443], [4.512, 6.425, 23.35], [9.734, 1.817, 14.74], [9.759, 9.194, 21.588], [4.511, 3.618, 23.403], [4.402, 0.129, 19.783], [6.261, 9.192, 21.588], [6.308, 1.425, 19.309], [8.029, 0.061, 19.639], [8.075, 5.33, 19.751], [1.01, 1.178, 23.355], [9.788, 5.191, 17.768], [9.755, 6.674, 19.2], [2.76, 2.472, 22.98], [4.745, 7.007, 15.796], [8.009, 8.869, 23.405], [1.007, 8.87, 23.406], [1.011, 0.123, 19.736], [0.938, 7.827, 19.548], [2.682, 6.645, 19.317], [2.759, 7.722, 22.982], [4.511, 8.867, 23.404], [1.01, 3.62, 23.408], [4.782, 7.85, 19.267], [8.01, 1.177, 23.354], [2.738, 8.165, 17.97], [4.51, 1.176, 23.349], [2.76, 3.945, 21.591], [9.76, 1.223, 21.398], [6.261, 7.721, 22.978], [9.759, 7.721, 22.978], [2.659, 0.291, 17.738], [4.784, 8.828, 12.536], [6.515, 9.012, 11.46], [1.941, 6.303, 14.454], [9.785, 8.061, 17.662], [6.405, 5.359, 17.813], [4.632, 1.39, 12.321], [1.993, 7.995, 10.797], [0.478, 3.159, 13.952], [7.757, 0.802, 16.091], [3.412, 3.258, 15.184], [5.885, 0.14, 15.628], [6.321, 2.781, 17.841], [6.273, 4.514, 14.585], [2.739, 7.322, 15.989], [1.396, 3.73, 15.68], [4.354, 1.442, 15.346], [2.769, 0.065, 15.498], [3.158, 10.059, 13.38], [0.468, 4.662, 10.1]]}, "run_times": ["melt and quench of 2 cells with the learned potential PET-MAD, 64 runs (164 atoms): 2,557 to 7,213 s each on 4 vCPUs (AMD EPYC, Intel Xeon).", "r²SCAN relaxation, 128 runs (164 atoms): 101 to 719 s each on 16 vCPUs (AMD EPYC, Intel Xeon).", "HSE06 single point, 4 runs (164 atoms): 594 to 761 s each on 16 vCPUs (AMD EPYC, Intel Xeon)."]}